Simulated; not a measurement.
{"formula": "Fr5CuSb2", "space_group": "R-3m", "property": "Mössbauer parameters", "of": {"nucleus": "121Sb"}, "method": {"name": "r²SCAN+rVV10", "program": "dft", "known_error": "In our tests its isomer shifts missed 16 measured ones by 0.5 mm/s on average, and its quadrupole couplings missed 83 measured ones of various elements, three of them Sb's, by 10% in the median."}, "notes": ["The parameters are for atoms at rest. Velocities are for the γ ray of 37.13 keV. The coupling is eQVzz, for the ground level's tabulated quadrupole moment Q of −543 mb (Stone, IAEA, INDC(NDS)-0833, 2021).", "The isomer shift is against InSb, from the density at the nucleus by a straight line that is fitted to the measured shifts of 16 sites. In our tests that line put InSb itself at +0.47 mm/s, and not at zero. How well it ranks similar crystals hasn't been tested.", "Spin–orbit coupling is left out, which can move the gradients at and beside Sb. In our tests it moved some heavy elements' by next to nothing, and Bi's in Bi₂Se₃ by over half.", "The remaining notes are on the crystal's structure and ground state.", "Nearly all the compounds of Fr from which the hull is built are copies of like elements' compounds, so a missing competing phase is likelier than usual.", "Without spin–orbit coupling, a narrow gap in r²SCAN+rVV10 of a compound of Sb, Te, Hg or Tl can be too wide as well as too narrow."], "values": {"sites": {"Sb": {"isomer_shift_mm_per_s": 0.89, "quadrupole_coupling_mm_per_s": -0.06, "Vzz_1e21_V_per_m2": 0.133, "asymmetry": 0, "Vzz_axis": "along c (towards a neighbouring Cu)"}}}, "structure": {"cell": {"a": 6.521, "c": 29.644}, "sites": [["Fr", "3a", 0, 0, 0], ["Fr", "6c", 0, 0, 0.1409], ["Fr", "6c", 0, 0, 0.2835], ["Cu", "3b", 0, 0, 0.5], ["Sb", "6c", 0, 0, 0.416]], "relaxed_in": "r²SCAN+rVV10", "starting_structure": "a guess, made by putting other elements into another crystal's structure, with its cell estimated from like compounds, by learned potentials and a fit to DFT's volumes"}, "ground_state": {"method": "r²SCAN+rVV10", "program": "dft", "energy_above_hull_meV_per_atom": 0, "magnetic_order": "none"}, "notes_on_the_results": {"notes": ["By Löwdin's projections, Sb's valence shell holds 1.78 s and 4.68 p electrons, of which the p orbital along the axis of Vzz holds 1.47 electrons, and the two across it 1.60 each on average. These counts move charge from anions to cations, so they compare only between sites with like neighbours, and to about 0.03 electron. In our tests an imbalance of under 0.2 electron followed the gradient poorly. In a few test crystals an s electron was worth about −19 mm/s of shift, and a p electron +1."]}, "run_times": {"this_property": ["r²SCAN+rVV10 single point with electric field gradients (8 atoms, 108 k-points): 60 s on 4 vCPUs (Intel Xeon).", "r²SCAN+rVV10 single point (8 atoms, 108 k-points): 71 s on 4 vCPUs (Intel Xeon).", "Together these used 8.7 vCPU-minutes."]}}